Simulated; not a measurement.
{"formula": "Sr7Ru4O19", "space_group": "C2/m", "property": "band gap", "method": {"name": "HSE06, without phonons or spin–orbit coupling", "program": "dft", "known_error": "In our one test on a magnet of a 4d or 5d metal HSE06's gap was about 2 eV wider than the measured one, and in 44 magnetic insulators of 3d metals it missed by 0.7 eV on average."}, "notes": ["Whether the gap is direct is judged in the zone of the magnetic cell, which is twice as large as the crystal's primitive cell and folds its bands.", "The remaining notes are on the crystal's structure and ground state.", "Without a U, r²SCAN can turn an insulating oxide or halide with moments into a metal.", "r²SCAN can give a metal moments that are too large, or that the real one lacks, and can choose the wrong order."], "caution": "Some of these results are doubtful; see the notes after them.", "structure": {"cell": {"a": 13.576, "b": 5.548, "c": 10.345, "beta": 98.58}, "sites": [["Sr", "2a", 0, 0, 0], ["Sr", "4i", 0.0793, 0, 0.6687], ["Sr", "4i", 0.2988, 0, 0.9086], ["Sr", "4i", 0.3616, 0, 0.5495], ["Ru", "4i", 0.1729, 0, 0.2847], ["Ru", "4i", 0.4634, 0, 0.1783], ["O", "2b", 0, 0.5, 0], ["O", "4i", 0.1042, 0, 0.433], ["O", "4i", 0.1989, 0, 0.119], ["O", "4i", 0.4513, 0, 0.355], ["O", "8j", 0.0704, 0.2551, 0.216], ["O", "8j", 0.1276, 0.2558, 0.8748], ["O", "8j", 0.2405, 0.2605, 0.6518]], "relaxed_in": "r²SCAN", "starting_structure": "a guess, made by putting other elements into another crystal's structure, and relaxing or resizing it with learned potentials"}, "values": {"band_gap_eV": 0.5, "gap_type": "indirect, but nearly direct", "least_direct_gap_eV": 0.51}, "ground_state": {"method": "r²SCAN", "program": "dft", "energy_above_hull_meV_per_atom": 0, "band_gap_eV": 0.0, "magnetic_order": "antiferromagnetic"}, "notes_on_the_results": {"notes": ["HSE06 can hold up moments and open a false gap in a compound of a 4d or 5d metal that is really a metal, as many ruthenates and molybdates are.", "The structure was relaxed as a metal's, since r²SCAN leaves it no gap.", "The remaining notes are on the crystal's structure and ground state.", "The ground state leaves out spin–orbit coupling, which is strong on Ru, and can change or remove the moments, and with them the order and any gap."]}, "run_times": {"this_property": ["HSE06 single point with band energies, 4 runs (60 atoms, 8 k-points, spin-polarised): from 2.2 min (bands at 5 k-points) to 4.7 min (bands at 15 k-points) on 32 vCPUs (AMD EPYC), summing to 16 min.", "PBEsol+U single point, 6 runs (60 atoms, 4 k-points, spin-polarised): 24 to 41 s each on 4 vCPUs (AMD EPYC), summing to 3.5 min.", "PBEsol+U search for the lowest filling of the orbitals (60 atoms, 4 k-points, spin-polarised, light settings): 3.7 min on 16 vCPUs (AMD EPYC).", "HSE06 single point with band energies (60 atoms, 8 k-points, bands at 5 k-points, spin-polarised): 23 min on 32 vCPUs (AMD EPYC).", "Together these used 22 vCPU-hours."]}}